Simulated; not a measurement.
{"formula": "CsTl2TeSe", "space_group": "P2_1/m", "property": "relaxed structure and formation energy", "method": {"name": "r²SCAN+rVV10", "program": "our DFT code"}, "notes": ["A learned potential took the relaxation's first steps, and DFT finished it. No distortion of lower symmetry was looked for, except any that an order of spins or orbitals brings, so the crystal may be unstable against one.", "The values with spin–orbit coupling rest on a further run, with no atom moved. All the others leave it out. In our tests on six compounds, our DFT code and VASP differed by 0.01 eV per atom on average in the coupling's effect on the formation energy.", "The hull is built from a list of measured and predicted phases of these elements, in the same method. Most of those were relaxed by a learned potential and then loosely by DFT, which in a few left the potential's cell as it was.", "Without spin–orbit coupling, which lowers free atoms of Tl, Pb, Bi and Po, the cohesive energy is too high.", "The states at the Fermi level are averaged over about 0.1 eV.", "A label such as Tl1 counts that element's sites, in the structure's order.", "The formation energy is relative to bcc Cs, hcp Tl, trigonal Te and trigonal Se.", "Our list of phases has no other structure of this formula, so none was compared."], "structure": {"cell": {"a": 8.053, "b": 5.475, "c": 8.645, "beta": 89.53}, "sites": [["Cs", "2e", 0.0027, 0.25, 0.2897], ["Tl", "2e", 0.3365, 0.25, 0.9353], ["Tl", "2e", 0.5053, 0.25, 0.3329], ["Te", "2e", 0.7237, 0.25, 0.9263], ["Se", "2e", 0.2851, 0.25, 0.6167]], "relaxed_in": "r²SCAN+rVV10", "before_relaxation": {"source": "a calculated one from the Alexandria database", "space_group": "P2_1/m", "cell": {"a": 8.343, "b": 5.534, "c": 8.906, "beta": 90.14}, "sites": [["Cs", "2e", 0.0045, 0.25, 0.285], ["Tl", "2e", 0.3395, 0.25, 0.9289], ["Tl", "2e", 0.5077, 0.25, 0.3378], ["Te", "2e", 0.7187, 0.25, 0.9355], ["Se", "2e", 0.2851, 0.25, 0.6143]]}}, "values": {"formation_energy_eV_per_atom": -0.657, "energy_above_hull_meV_per_atom": 49, "cohesive_energy_eV_per_atom": 2.79, "band_gap_eV": 0.0, "states_at_fermi_level_per_eV_per_atom": 0.15, "unenhanced_sommerfeld_coefficient_mJ_per_K2_per_mol_of_atoms": 0.36, "density_g_per_cm3": 6.52, "volume_Å3_per_atom": 38.11, "magnetic_order": "none", "formation_energy_with_spin_orbit_eV_per_atom": -0.626, "band_gap_with_spin_orbit_eV": 0.0, "states_at_fermi_level_with_spin_orbit_per_eV_per_atom": 0.16, "dimensions_of_bonding": 3, "is_polar": false, "nearest_neighbours_Å": {"Tl–Se": 2.79, "Tl–Te": 3.03, "Cs–Se": 3.64}, "neighbours": {"Cs": "3 Se (1 at 3.64 and 2 at 3.67 Å) and 3 Te (1 at 3.88 and 2 at 3.97 Å) [CsSe₃Te₃ octahedron, angles 79 to 103°]", "Tl1": "1 Se at 2.79 Å, 3 Te (2 at 3.03 and 1 at 3.12 Å) and 3 Tl (1 at 3.71 and 2 at 3.80 Å) [TlSeTe₃, with angles of 98, 100, 111 and 130°]", "Tl2": "3 Se (1 at 3.02 and 2 at 3.25 Å) and 3 Tl (1 at 3.71 and 2 at 3.80 Å)", "Te": "3 Tl (2 at 3.03 and 1 at 3.12 Å) and 3 Cs (1 at 3.88 and 2 at 3.97 Å)", "Se": "4 Tl (1 at 2.79, 1 at 3.02 and 2 at 3.25 Å) and 3 Cs (1 at 3.64 and 2 at 3.67 Å)"}, "lowest_mixture_of_other_formulas": [{"formula": "Tl5Te3", "space_group": "I4/mcm", "share_of_atoms": 0.533, "formation_energy_eV_per_atom": -0.338, "structure_is_from": "the Materials Project"}, {"formula": "Cs3TlSe3", "space_group": "P2_1/c", "share_of_atoms": 0.467, "formation_energy_eV_per_atom": -1.125, "structure_is_by_analogy": true}], "energy_above_that_mixture_meV_per_atom": 49}, "notes_on_the_results": {"notes": ["Through its 3 Te and 1 Se, Tl1 shares edges with 2 Tl, and corners with 5 Tl (Tl–Se/Te–Tl 78 to 135°). Through its 3 Se, Tl2 shares edges with 2 Tl, and corners with 5 Tl (Tl–Se–Tl 78 to 135°). That count leaves out Cs.", "No moments survive from a start with parallel spins.", "Its electrons could fill whole bands, but these overlap the next by at least 1.79 eV."], "on_the_method": {"known_error": "On compounds with a large volume per atom in our tests, it missed measured formation enthalpies by 0.06 eV per atom and volumes by 1.7% on average. Its competing phases and elements may have used any of our builds. Put on one zero, their energies agreed within 0.13 meV per atom in nine of ten, but about one magnetic run in fifty ended in another state."}}, "run_times": {"relaxation_and_ground_state": ["The learned potential PET-MAD, first guess at the structure, which DFT may not use (10 atoms): 12 s on 4 vCPUs (Intel Xeon).", "Our DFT code, r²SCAN+rVV10 single point, 2 runs (10 atoms): 15 s (90 k-points, light settings) and 29 s (24 k-points, spin-polarised) on 4 vCPUs (Intel Xeon).", "Our DFT code, r²SCAN+rVV10 single point (10 atoms, 90 k-points, spin-polarised, light settings): 12 s on 16 vCPUs (Intel Xeon).", "Our DFT code, r²SCAN+rVV10 relaxation, 2 runs (10 atoms): 19 s (100 k-points, 7 steps) and 52 s (216 k-points, 6 steps) on 16 vCPUs (Intel Xeon).", "Our DFT code, r²SCAN+rVV10 single point with band energies (10 atoms, 128 k-points, bands at 154 k-points): 22 s on 16 vCPUs (Intel Xeon).", "Our DFT code, r²SCAN+rVV10 single point with density of states (10 atoms, 54 k-points, 432-point k-mesh for the density of states): 10 s on 16 vCPUs (Intel Xeon).", "Our DFT code, r²SCAN+rVV10+SOC single point with density of states (10 atoms, 54 k-points, 432-point k-mesh for the density of states): 50 s on 16 vCPUs (Intel Xeon).", "Together these used 48 vCPU-minutes."]}}